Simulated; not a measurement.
{"material": "amorphous Fe₅₀Co₃₆B₁₄", "nominal_atomic_percent": {"B": 14.0, "Co": 36.0, "Fe": 50.0}, "how_its_cells_were_made": "The learned potential PET-OMat-S 1.0 cooled 4 melts of about 100 atoms (starting temperature 2600 to 2800 K) at 70 to 76 K/ps, with its pressure corrected to DFT's, to 45% of their starting temperature, and then to 300 K in a few ps. VASP, in r²SCAN at one k-point, with collinear spin from a ferromagnetic start, then relaxed each glass's atoms and volume at 0 K. So fast a quench leaves more disorder than a real glass has, and the composition may really crystallise or unmix.", "cell": "Number 3 of 4. One cell's values scatter about the glass's.", "atoms_in_the_cell": {"B": 14, "Co": 36, "Fe": 50}, "structure": {"method": "A learned potential's quench, relaxed in r²SCAN by VASP.", "cubic_cell_side_angstrom": 10.22, "positions_angstrom": {"B": [[5.3, 7.38, 5.07], [6.0, 2.9, 1.71], [0.64, 1.63, 7.03], [9.93, 8.8, 8.32], [7.6, 10.15, 1.2], [2.27, 1.76, 1.29], [6.09, 10.05, 4.42], [0.72, 4.01, 9.86], [7.37, 0.62, 7.2], [8.54, 5.68, 5.63], [7.46, 6.77, 8.29], [4.88, 5.25, 9.41], [1.96, 6.26, 6.95], [2.73, 9.15, 9.38]], "Co": [[0.68, 5.67, 8.46], [1.59, 8.12, 7.67], [0.5, 8.06, 2.0], [9.69, 3.86, 1.83], [4.15, 3.25, 8.68], [1.29, 3.86, 4.26], [9.3, 7.37, 6.97], [10.16, 9.63, 4.2], [1.29, 0.23, 8.57], [3.57, 0.86, 9.69], [0.88, 5.9, 3.13], [5.48, 7.29, 8.3], [7.27, 4.05, 5.73], [1.71, 3.67, 1.6], [7.33, 4.4, 1.91], [2.32, 7.91, 3.52], [1.11, 7.62, 5.4], [6.86, 5.74, 9.98], [8.39, 8.48, 2.2], [1.09, 8.01, 9.98], [3.83, 0.45, 1.81], [9.23, 0.58, 7.96], [8.87, 6.23, 1.7], [3.67, 9.5, 7.62], [7.59, 2.68, 7.67], [6.75, 8.18, 4.03], [4.98, 5.31, 5.44], [4.03, 2.82, 1.07], [5.67, 9.16, 6.26], [6.66, 1.41, 5.51], [1.89, 10.19, 3.05], [5.1, 4.9, 1.38], [0.32, 5.56, 5.86], [3.18, 7.09, 9.09], [5.76, 1.1, 0.6], [1.99, 2.49, 9.56]], "Fe": [[5.3, 2.98, 6.64], [2.82, 4.8, 9.94], [2.7, 6.33, 1.66], [5.43, 0.95, 8.01], [9.14, 7.06, 9.48], [5.43, 3.51, 3.82], [2.97, 2.13, 3.29], [5.06, 9.28, 9.62], [7.5, 0.88, 9.42], [7.97, 2.0, 1.45], [3.17, 8.6, 1.27], [9.32, 9.56, 10.11], [9.74, 0.16, 2.02], [7.86, 0.29, 3.44], [3.64, 7.49, 6.29], [9.02, 1.31, 5.64], [9.15, 4.78, 3.86], [6.66, 6.8, 2.01], [1.49, 1.58, 5.2], [6.93, 5.66, 4.05], [1.5, 0.04, 0.67], [0.02, 2.08, 3.31], [3.34, 3.41, 5.42], [9.89, 2.87, 8.35], [6.97, 6.92, 6.25], [2.88, 1.55, 7.3], [9.71, 3.46, 5.93], [8.61, 5.12, 7.67], [3.77, 5.26, 7.49], [7.82, 2.79, 3.74], [7.17, 8.21, 0.06], [6.29, 3.29, 9.77], [8.06, 9.33, 5.68], [1.74, 3.84, 7.15], [4.85, 7.04, 0.5], [0.63, 5.82, 0.65], [10.13, 1.93, 0.33], [2.52, 9.57, 5.47], [5.83, 9.18, 2.02], [6.21, 5.0, 7.76], [7.57, 8.89, 8.05], [5.61, 1.31, 3.05], [2.61, 5.75, 5.01], [3.4, 4.5, 3.04], [0.37, 9.7, 6.46], [4.52, 6.79, 3.22], [9.14, 7.34, 4.28], [4.31, 1.09, 5.25], [8.79, 4.3, 9.96], [4.3, 9.12, 3.92]]}}, "density": {"method": "The volume that VASP's r²SCAN gave after the learned potential's quench.", "known_error": "Against 31 measured amorphous metals it was 3% high on average, and its root-mean-square error in a change was 9%.", "g_per_cm3": 7.88}}